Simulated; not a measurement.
{"formula": "AgAlSbS4", "space_group": "Imma", "property": "optical response and colour of a metal", "method": {"name": "r²SCAN", "program": "dft", "known_error": "In our tests on 21 metals, its reflectance near 633 nm missed the measured one by 4 percentage points in the median, but by 19 to 28 in copper, TiN and AuAl₂, and in an earlier test by 38 in VN."}, "notes": ["The spectrum is that of independent particles, without local fields or spin–orbit coupling. The free electrons' damping isn't calculated, but taken as 0.1 eV. The transitions between bands are smeared by 0.1 eV, and their lifetimes, which would smooth peaks and dips, are left out.", "A reflectance is a flat surface's at normal incidence, and the colour is that of its mirror reflection in daylight. They and ε are means over polarisations. The film is free-standing and has that mean ε, and the sunlight is AM1.5G. The sphere is far smaller than the wavelength, and a value for a range is a mean over photon energy.", "The lowest plasmon is taken as the first energy at which ε₁ rises through zero with an ε₂ under 2, or under 5 if that zero is sharp. The strongest peak of energy loss can lie far higher."], "values": {"unscreened_plasma_energy_of_free_electrons_eV": 2.35, "least_unscreened_plasma_energy_over_polarisations_eV": 1.94, "polarisation_of_plasmon_and_onset": "along c", "lowest_plasmon_eV": 0.87, "interband_onset_eV": null, "width_of_clear_window_above_plasmon_eV": 0.1, "reflectance_percent": {"450 nm": 30, "550 nm": 26, "633 nm": 23, "650 nm": 23}, "permittivity_at_633_nm": {"ε1": 8.0, "ε2": 1.5}, "interband_ε2": {"0.5 eV": 1.7, "0.75 eV": 0.44, "1 eV": 1.3, "1.25 eV": 2.0, "1.5 eV": 1.6, "2 eV": 1.5, "3 eV": 5.3, "5 eV": 9.7}, "colour_CIELAB": {"L*": 57, "a*": 0, "b*": -6, "C*": 6}, "sunlight_absorbed_by_an_opaque_piece_percent": 74, "daylight_through_a_10_nm_film_percent": 70, "width_of_hyperbolic_range_eV": 0.04, "absorption_of_a_small_sphere_in_water_um2_per_um3": {"400 to 700 nm": 4.4, "700 to 1350 nm": 3.3}, "mean_interband_ε2_from_800_to_2500_nm": 1.3}, "structure": {"cell": {"a": 7.294, "b": 7.637, "c": 10.599}, "sites": [["Ag", "4e", 0, 0.25, 0.647], ["Al", "4c", 0.25, 0.25, 0.25], ["Sb", "4a", 0, 0, 0], ["S", "8h", 0, 0.0366, 0.2467], ["S", "8i", 0.2498, 0.25, 0.4795]], "relaxed_in": "r²SCAN", "starting_structure": "a calculated one from the Alexandria database"}, "ground_state": {"method": "r²SCAN", "program": "dft", "energy_above_hull_meV_per_atom": 68, "magnetic_order": "none"}, "notes_on_the_results": {"notes": ["The free electrons' plasma energy is 2.35 eV (1.9 along a, 2.3 along b and 2.7 along c). The plasmon is given for light polarised along c, where the crystal conducts best. With the transitions between bands, the lowest plasmon lies at 0.87 eV, where that polarisation's ε₁ rises through zero and ε₂, with the free electrons' part, is 1.5. By axis, the lowest plasmons are: 0.73 eV along a, 0.79 eV along b and 0.87 eV along c.", "Up to 8 eV, the mean ε₂ of the transitions between bands has local peaks of 2.1 at 1.3 eV and 12 at 4.4 eV. For light polarised along c, the ε₂ of the transitions between bands is already over 1 at 0.3 eV, the lowest energy that is looked at, so no onset is given. But it falls under 1 higher up. Counting only energies below 5 eV, it stays there longest from 0.48 eV, and that stretch ends at 0.98 eV. It stays under 1 from the plasmon up to 0.98 eV, which is a clear window of 0.10 eV.", "Between 0.5 and 5 eV, a small sphere of it in water absorbs with its most prominent peak at 0.77 eV, where its cross-section for each volume is 21 μm² per μm³ and ε is −3.4 + 1.8i for the polarisation that absorbs most. By 5 eV that cross-section has risen further, to 33. The sphere's plasmon needs ε₁ near −3.5 and a small ε₂.", "From 5.64 eV to 7.54 eV, ε₁ is negative for one polarisation and positive for another, and that is the widest of several such stretches. But to count as hyperbolic it has to be larger in size than ε₂ in both, and no such range is 0.05 eV wide. Within that stretch it comes nearest at 6.62 eV, where ε is 1.1 + 8.0i along a, −0.95 + 7.1i along b and −0.49 + 7.4i along c."]}, "run_times": {"this_property": ["r²SCAN single point with independent-particle optics (14 atoms, 192 k-points, 96-point k-mesh for the optics, 146 bands, k·p interpolation between the k-points): 72 s on 4 vCPUs (AMD EPYC)."]}}